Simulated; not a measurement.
{"material": "amorphous SiO₂/largely crystalline HfO₂ with an oxide layer of 75% Th and 25% Ge", "family": "dipole layers between amorphous silica and largely crystalline hafnia", "design": {"dopant": "Ge", "codopant": "Th", "share": 75}, "added_cations_1e14_per_cm2": {"Ge": 1.81, "Th": 5.44}, "method": "Learned potentials made this structure. NEP89 quenched the two films, and PET-MAD relaxed them, and then, with every mass set to 25 u, melted the middle of the stack at 5000 K, held it at 3200 K for 4.5 ps, cooled it to 1400 K in 9 ps and then to 100 K, and relaxed it. r²SCAN at 500 eV (PAW, Γ point, dipole correction) then relaxed it for up to 12 steps, towards 0.12 eV/Å. Atoms tagged 0 stayed where the potentials put them, and those tagged 2 moved as one body. The undoped stacks' and crystalline oxides' values were calculated beforehand in the DFT code, with the same PAW files. A threshold shift is the vacuum step of a blank, which is the same stack with a layer of HfO₂, less this stack's.", "check_against_measurements": "This method missed its check: for six elements, differences between mean shifts were 0.32 V off, where 0.25 was allowed and predicting no change gives 0.44. That supports a large change's direction, and not its size. The other quantities are unchecked. No measured shift was compared for Ge. No measured shift was compared for Th.", "limits": "There is no silicon channel, gate metal or fixed charge, and the layer was put at the interface by hand. The potentials have no explicit long-range electrostatics. PET-MAD's energies favour large dipoles more than r²SCAN's do, so it probably exaggerates differences between layers. The slab's free faces can set its gap. The melt's height is fixed by an assumed volume for each oxide, which the added thickness mostly repeats.", "note": "This is one small glass. Its step scatters from glass to glass by 0.6 to 1.2 V, depending on the layer, so only the mean of many is a prediction. A state's shares are as the DFT code divides it among the atoms, and another division would give other shares.", "zero_of_the_shifts": "The blank only adds HfO₂ to HfO₂, which should shift nothing, yet its vacuum step lies 0.26 ± 0.05 V from that of the stack with no layer, for an unknown cause. So the zero of these shifts is unsure by about that much, and those from the blank were mostly more negative than the measured ones.", "threshold_shift_of_all_cells_V": {"mean": -0.305, "standard_error": 0.062, "cells": 126, "mean_from_the_stack_with_no_layer": -0.036}, "r2SCAN": {"vacuum_step_hafnia_less_silica_eV": -1.499, "slab_gap_eV": 4.429, "highest_filled_state_shares": {"Si": 0.0, "O": 0.95, "Hf": 0.03, "Th": 0.02, "Ge": 0.0}, "lowest_empty_state_shares": {"Si": 0.01, "O": 0.4, "Hf": 0.54, "Th": 0.04, "Ge": 0.01}, "threshold_shift_V": -0.128, "largest_force_left_eV_per_angstrom": 0.078, "dopants": {"Ge": {"effective_coordination_number": 4.33, "oxygen_bond_angstrom": 1.778, "share_of_its_oxygens_on_Si": 0.67, "share_of_its_oxygens_on_Hf": 0.33}, "Th": {"effective_coordination_number": 6.08, "oxygen_bond_angstrom": 2.359, "share_of_its_oxygens_on_Si": 0.33, "share_of_its_oxygens_on_Hf": 0.67}}, "Si_O_Si_bridges": 39, "oxygens_on_one_Si": 18, "O_O_bonds": 0}, "structure_from_the_learned_potentials": {"cell_angstrom": [10.5, 10.5, 30.0], "elements": "Si Si O O Si O O Si O Si Si Si O O O O Si Si O O O O Si O O O O O Si O Si O O O O O Si O Si O Si O O O O O O O O O Si O Si Si Si Si O Si O O O O O Si Si O O O O O O Si O O O O O O Hf O O O O O Hf O O Hf O Hf O O Hf O O O Hf Hf O Hf Hf O O Hf O O O O Hf Hf O Hf Hf Hf O O O O Hf O O O O O O O Hf O Hf Hf O O Hf O O O O Hf Hf Hf O Hf O O O O O O O O O O O O Th O Th Th O O Ge Th O O Th Th Ge O", "tags": "100111101110010111010010101001011010100111000111111010001110000100111010112212212112222221111121121222211212222121211112221111112122212121211122111111111111111111111111", "positions_angstrom": [[4.671, 6.491, 13.392], [10.06, 7.42, 6.535], [2.42, 7.739, 7.673], [3.894, 7.593, 9.801], [9.1, 5.064, 14.061], [8.674, 1.641, 9.634], [6.18, 5.987, 9.675], [6.4, 3.985, 7.081], [7.994, 7.49, 17.351], [4.183, 2.495, 14.43], [6.449, 4.638, 15.049], [7.18, 6.887, 6.228], [9.618, 8.591, 7.586], [5.264, 3.688, 14.587], [2.889, 2.609, 8.597], [9.762, 2.483, 11.881], [9.37, 2.914, 10.36], [7.592, 5.195, 9.596], [6.654, 5.325, 6.138], [9.953, 10.051, 12.458], [2.307, 5.9, 5.877], [6.117, 7.909, 5.498], [4.716, 6.233, 10.306], [0.992, 3.598, 7.071], [4.091, 4.702, 10.146], [8.722, 7.001, 5.669], [1.125, 9.578, 10.477], [6.251, 1.048, 8.645], [8.091, 9.01, 7.951], [1.39, 8.707, 13.254], [3.432, 8.661, 8.523], [0.248, 3.352, 9.569], [3.711, 2.472, 12.855], [0.709, 1.144, 8.519], [8.213, 4.038, 10.576], [4.889, 4.062, 7.651], [0.527, 8.992, 11.887], [2.571, 5.163, 8.352], [4.986, 8.916, 6.123], [2.349, 1.232, 10.813], [1.71, 0.292, 9.589], [1.291, 1.6, 13.297], [0.806, 8.001, 5.631], [0.138, 6.085, 7.295], [6.625, 2.439, 6.5], [6.962, 9.613, 16.662], [6.829, 0.682, 11.258], [0.563, 1.434, 16.844], [2.924, 2.863, 15.352], [8.629, 6.419, 9.879], [10.338, 2.416, 13.376], [2.778, 10.134, 8.516], [2.689, 1.297, 12.41], [1.266, 2.675, 8.406], [3.678, 4.028, 8.717], [6.469, 0.862, 7.02], [3.273, 5.756, 13.738], [8.322, 10.156, 17.365], [7.804, 4.083, 14.355], [7.447, 4.266, 8.28], [7.717, 10.283, 6.964], [4.834, 8.659, 7.729], [3.55, 8.438, 5.436], [7.385, 0.653, 9.759], [1.484, 5.181, 7.126], [7.299, 7.582, 7.714], [4.862, 1.062, 14.849], [7.897, 9.615, 9.439], [9.436, 1.435, 14.321], [5.354, 0.035, 6.095], [8.756, 9.078, 14.83], [2.321, 7.546, 6.058], [7.716, 9.795, 18.901], [7.612, 3.073, 18.772], [3.53, 4.447, 24.513], [5.976, 7.941, 24.56], [10.147, 0.517, 20.037], [6.295, 6.189, 22.748], [7.412, 0.941, 23.028], [6.679, 6.247, 19.292], [3.574, 6.186, 22.552], [4.152, 8.019, 13.688], [7.463, 8.047, 20.906], [8.829, 9.689, 22.551], [7.413, 4.44, 23.034], [8.783, 7.942, 24.509], [3.529, 0.942, 24.503], [2.164, 7.938, 23.03], [5.97, 0.937, 24.553], [2.391, 7.423, 14.551], [5.376, 7.611, 16.881], [6.006, 6.166, 14.4], [8.968, 9.527, 20.507], [9.055, 6.182, 15.242], [8.777, 0.943, 24.505], [6.766, 4.828, 16.608], [7.24, 7.882, 15.538], [10.077, 6.189, 24.137], [2.252, 0.917, 20.819], [2.164, 4.44, 23.034], [4.829, 9.687, 24.132], [6.294, 2.691, 22.746], [1.049, 9.69, 22.75], [5.976, 4.489, 18.525], [2.501, 4.454, 20.878], [5.974, 4.436, 24.564], [1.992, 6.898, 18.559], [8.823, 2.694, 22.552], [4.826, 6.188, 24.14], [2.16, 0.941, 23.033], [3.574, 2.697, 22.554], [8.433, 6.248, 20.335], [7.415, 7.939, 23.034], [3.525, 2.65, 20.484], [1.045, 6.189, 22.743], [9.819, 9.575, 17.27], [5.024, 2.964, 17.429], [9.782, 7.808, 19.804], [8.773, 2.581, 20.416], [8.781, 4.447, 24.51], [3.577, 9.687, 22.548], [1.044, 2.69, 22.743], [4.705, 0.836, 20.378], [4.398, 7.786, 19.514], [10.291, 2.789, 19.083], [2.339, 8.057, 20.982], [1.119, 1.05, 18.754], [9.267, 5.355, 18.719], [10.076, 9.688, 24.139], [3.048, 6.331, 20.189], [0.726, 7.937, 24.56], [0.72, 0.941, 24.562], [4.826, 2.69, 24.139], [2.544, 2.515, 18.695], [0.724, 4.437, 24.56], [5.347, 3.237, 20.003], [3.533, 7.94, 24.502], [3.487, 9.718, 20.262], [10.075, 2.69, 24.137], [6.333, 8.161, 18.533], [7.66, 0.977, 20.861], [3.443, 8.172, 17.481], [6.3, 9.688, 22.74], [8.823, 6.191, 22.552], [10.499, 7.552, 11.429], [8.231, 1.244, 17.175], [3.38, 10.42, 12.937], [4.855, 9.756, 18.365], [8.94, 5.679, 12.605], [10.323, 3.923, 14.073], [3.207, 9.276, 15.592], [4.098, 5.236, 18.704], [0.628, 4.731, 16.866], [0.889, 8.054, 15.809], [10.283, 6.97, 17.514], [7.772, 8.213, 12.161], [2.815, 4.223, 17.032], [7.801, 10.292, 13.022], [2.278, 9.791, 18.577], [7.944, 4.376, 20.98], [4.404, 9.878, 14.325], [5.956, 1.279, 18.54], [3.051, 6.57, 16.256], [5.094, 6.368, 11.875], [0.31, 10.167, 15.163], [9.404, 3.315, 17.136], [8.85, 7.033, 11.503], [6.108, 9.32, 14.264]]}, "structure_after_r2SCAN": {"cell_angstrom": [10.5, 10.5, 30.0], "elements": "Si Si O O Si O O Si O Si Si Si O O O O Si Si O O O O Si O O O O O Si O Si O O O O O Si O Si O Si O O O O O O O O O Si O Si Si Si Si O Si O O O O O Si Si O O O O O O Si O O O O O O Hf O O O O O Hf O O Hf O Hf O O Hf O O O Hf Hf O Hf Hf O O Hf O O O O Hf Hf O Hf Hf Hf O O O O Hf O O O O O O O Hf O Hf Hf O O Hf O O O O Hf Hf Hf O Hf O O O O O O O O O O O O Th O Th Th O O Ge Th O O Th Th Ge O", "tags": "100111101110010111010010101001011010100111000111111010001110000100111010112212212112222221111121121222211212222121211112221111112122212121211122111111111111111111111111", "positions_angstrom": [[4.398, 6.52, 13.36], [10.06, 7.42, 6.535], [2.42, 7.739, 7.673], [3.899, 7.592, 9.784], [9.061, 4.955, 14.085], [8.67, 1.648, 9.576], [6.2, 5.996, 9.749], [6.4, 3.985, 7.081], [7.604, 7.622, 17.313], [3.961, 2.554, 14.378], [6.228, 4.727, 14.97], [7.18, 6.887, 6.228], [9.618, 8.591, 7.586], [5.072, 3.73, 14.514], [2.889, 2.609, 8.597], [9.777, 2.509, 11.819], [9.347, 2.918, 10.318], [7.578, 5.164, 9.613], [6.654, 5.325, 6.138], [9.714, 10.024, 11.985], [2.307, 5.9, 5.877], [6.117, 7.909, 5.498], [4.7, 6.234, 10.308], [0.992, 3.598, 7.071], [4.101, 4.695, 10.135], [8.722, 7.001, 5.669], [1.234, 9.51, 10.452], [6.251, 1.048, 8.645], [8.091, 9.01, 7.951], [1.056, 8.828, 13.298], [3.432, 8.661, 8.523], [0.215, 3.373, 9.526], [3.502, 2.512, 12.799], [0.709, 1.144, 8.519], [8.151, 3.996, 10.605], [4.889, 4.062, 7.651], [0.419, 9.003, 11.775], [2.571, 5.163, 8.352], [4.986, 8.916, 6.123], [2.182, 1.298, 10.774], [1.687, 0.277, 9.568], [1.138, 1.478, 13.303], [0.806, 8.001, 5.631], [0.138, 6.085, 7.295], [6.625, 2.439, 6.5], [6.617, 9.849, 16.538], [6.79, 0.71, 11.222], [0.276, 1.509, 16.803], [2.691, 2.919, 15.274], [8.705, 6.309, 9.845], [10.172, 2.254, 13.326], [2.778, 10.134, 8.516], [2.522, 1.309, 12.36], [1.266, 2.675, 8.406], [3.678, 4.028, 8.717], [6.469, 0.862, 7.02], [2.981, 5.803, 13.667], [7.97, 10.305, 17.303], [7.568, 4.268, 14.182], [7.447, 4.266, 8.28], [7.717, 10.283, 6.964], [4.834, 8.659, 7.729], [3.55, 8.438, 5.436], [7.388, 0.664, 9.747], [1.484, 5.181, 7.126], [7.299, 7.582, 7.714], [4.593, 1.105, 14.796], [7.884, 9.614, 9.436], [9.216, 1.193, 14.114], [5.354, 0.035, 6.095], [8.49, 8.95, 14.797], [2.321, 7.546, 6.058], [7.334, 9.925, 18.816], [7.271, 3.188, 18.706], [3.093, 4.602, 24.419], [5.539, 8.097, 24.467], [9.746, 0.642, 19.994], [5.858, 6.345, 22.655], [6.975, 1.097, 22.934], [6.286, 6.37, 19.247], [3.138, 6.342, 22.458], [3.864, 8.049, 13.619], [7.04, 8.201, 20.801], [8.392, 9.844, 22.458], [6.976, 4.596, 22.941], [8.346, 8.097, 24.415], [3.092, 1.098, 24.41], [1.727, 8.094, 22.936], [5.534, 1.092, 24.46], [2.116, 7.479, 14.482], [5.008, 7.79, 16.851], [5.705, 6.25, 14.421], [8.583, 9.647, 20.422], [9.176, 5.882, 15.393], [8.34, 1.099, 24.411], [6.578, 4.867, 16.53], [6.796, 8.076, 15.554], [9.64, 6.345, 24.044], [1.837, 1.087, 20.73], [1.727, 4.596, 22.941], [4.392, 9.843, 24.038], [5.857, 2.847, 22.652], [0.612, 9.846, 22.656], [5.672, 4.595, 18.466], [2.09, 4.598, 20.798], [5.538, 4.592, 24.47], [1.65, 7.037, 18.473], [8.386, 2.85, 22.458], [4.389, 6.343, 24.046], [1.724, 1.097, 22.939], [3.137, 2.853, 22.46], [8.04, 6.378, 20.264], [6.978, 8.094, 22.94], [3.158, 2.818, 20.401], [0.608, 6.344, 22.649], [9.44, 9.648, 17.244], [4.734, 3.114, 17.356], [9.399, 7.922, 19.764], [8.392, 2.71, 20.343], [8.344, 4.602, 24.416], [3.14, 9.842, 22.454], [0.607, 2.845, 22.649], [4.286, 0.99, 20.319], [4.021, 7.914, 19.492], [9.946, 2.915, 19.064], [1.933, 8.202, 20.891], [0.764, 1.222, 18.764], [8.867, 5.476, 18.66], [9.639, 9.844, 24.045], [2.672, 6.466, 20.112], [0.289, 8.093, 24.466], [0.283, 1.097, 24.468], [4.389, 2.845, 24.045], [2.23, 2.638, 18.614], [0.287, 4.593, 24.466], [5.001, 3.356, 19.935], [3.096, 8.096, 24.409], [3.105, 9.843, 20.174], [9.638, 2.846, 24.043], [5.945, 8.271, 18.544], [7.236, 1.128, 20.756], [3.026, 8.298, 17.378], [5.863, 9.844, 22.647], [8.386, 6.347, 22.458], [10.555, 7.503, 11.332], [7.965, 1.391, 17.135], [3.245, 10.416, 12.772], [4.493, 9.881, 18.356], [9.306, 5.594, 12.654], [10.084, 3.639, 14.221], [2.953, 9.382, 15.478], [3.779, 5.356, 18.667], [0.417, 4.779, 17.052], [0.824, 8.21, 15.997], [9.958, 7.056, 17.489], [7.749, 7.905, 12.128], [2.579, 4.326, 16.939], [7.696, 10.029, 12.853], [1.901, 9.943, 18.494], [7.533, 4.518, 20.89], [4.162, 9.947, 14.226], [5.604, 1.39, 18.524], [2.819, 6.63, 16.166], [4.953, 6.366, 11.895], [0.115, 10.248, 15.312], [9.096, 3.502, 17.085], [8.958, 6.862, 11.488], [5.836, 9.343, 14.133]]}, "run_times": ["melt and quench of 2 cells with the learned potential PET-MAD, 64 runs (168 atoms): 3,576 to 6,918 s each on 4 vCPUs (AMD EPYC, Intel Xeon).", "r²SCAN relaxation, 127 runs (168 atoms): 183 to 1,219 s each on 16 vCPUs (AMD EPYC, Intel Xeon).", "HSE06 single point, 4 runs (168 atoms): 518 to 1,259 s each on 16 vCPUs (AMD EPYC, Intel Xeon)."]}